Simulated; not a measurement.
{"formula": "Th4NpS10", "space_group": "I4/m", "property": "effective masses", "method": {"name": "r²SCAN without spin–orbit coupling or phonons, as the bare bands' conductivity masses, averaged over each edge's carriers at 300 K", "program": "The DFT code and BoltzTraP2 26.3.1", "known_error": "We have no test on magnets or on bands as narrow as its electrons', whose masses depend strongly on the functional, and whose real carriers often hop as small polarons."}, "notes": ["A carrier's mass is the harmonic mean over directions.", "The distance to the next band is the least at one k-point, among the states within 0.1 eV of the edge.", "The masses are averaged over magnetic domains.", "The moments are held in their order, which a real crystal may have lost at 300 K. Another order, even of nearly the same energy, can halve or double a heavy mass.", "In reality an actinide's 5f bands are much changed by spin–orbit coupling and by correlation, which are left out, so the figures for any edge that is made of them are only a rough guide.", "The remaining notes are on the crystal's structure and ground state.", "A partly filled 5f shell has several states in r²SCAN, and a calculation can end in one that is up to 0.1 eV per atom above the lowest, with another gap and another ranking of the magnetic orders.", "The ground state's moments on neptunium are the spins alone, without the orbital moments that spin–orbit coupling brings. The real moments on neptunium, and their order, may be quite different, or they may vanish.", "r²SCAN puts the filled 5f levels of neptunium too high and the empty ones too low, so the real gap may be much wider than r²SCAN's.", "With spin–orbit coupling a gap in r²SCAN is usually too narrow, so it needn't be nearer the real one than the gap without.", "r²SCAN can choose the wrong magnetic order, or give one to a crystal that really has none."], "caution": "Some of these results are doubtful; see the notes after them.", "structure": {"cell": {"a": 10.505, "c": 6.647}, "sites": [["Th", "8h", 0.201, 0.3999, 0], ["Np", "2a", 0, 0, 0], ["S", "4d", 0, 0.5, 0.25], ["S", "16i", 0.0991, 0.1969, 0.246]], "relaxed_in": "r²SCAN", "starting_structure": "a calculated one from the Alexandria database"}, "values": {"electron_mass_mₑ": 35, "electron_masses_by_direction_mₑ": {"in the ab plane": 33, "along c": 39}, "electron_density_of_states_mass_mₑ": 17, "effective_density_of_conduction_states_at_300_K_per_cm3": 1.8e+21, "distance_to_the_next_conduction_band_of_its_spin_eV": 0.0, "hole_mass_mₑ": 1.9, "hole_masses_by_direction_mₑ": {"in the ab plane": 2.9, "along c": 1.2}, "hole_density_of_states_mass_mₑ": 6.3, "effective_density_of_valence_states_at_300_K_per_cm3": 4e+20, "distance_to_the_next_valence_band_of_its_spin_eV": 0.0}, "ground_state": {"method": "r²SCAN", "program": "dft", "energy_above_hull_meV_per_atom": 9, "magnetic_order": "antiferromagnetic"}, "notes_on_the_results": {"notes": ["The gap of these bands, 1.36 eV, is well under HSE06's, 2.39, so their edges may be other states than the real ones, or have other shapes.", "The magnetic cell is twice as large as the crystal's primitive cell. That folds the bands, so the next band can be the same one, brought from another wavevector.", "The interpolation failed our checks on a uniform k-mesh of 80 points, so these masses are from one of 216, with any finer points near the band edges."]}, "run_times": {"this_property": ["r²SCAN single point with band energies, 19 runs (30 atoms, 96 k-points, spin-polarised): from 2.1 min (bands at 1 k-point) to 14 min (bands at 320 k-points) on 16 vCPUs (Intel Xeon), summing to 2.6 h.", "BoltzTraP2, band interpolation and Boltzmann transport (30 atoms, 38 bands, 631 irreducible k-points): 38 s on 4 vCPUs (AMD EPYC).", "BoltzTraP2, band interpolation and Boltzmann transport (30 atoms, 38 bands, 2,252 irreducible k-points): 3.3 min on 32 vCPUs (AMD EPYC).", "Together these used 44 vCPU-hours."]}}